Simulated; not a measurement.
{"formula": "La2OsO5", "space_group": "I4/m", "property": "refractive index and optical absorption", "method": {"name": "r²SCAN by independent particles, moved to HSE06's gap, without excitons, local fields, phonons or spin–orbit coupling", "program": "dft", "known_error": "We have no test on magnets, and in our tests on 54 other crystals with direct gaps over 1.2 eV, it missed the refractive index measured below the gap by 3% on average."}, "notes": ["Spin–orbit coupling, which is left out, may change the gap and this spectrum.", "The onsets share the error of HSE06's gap. In our one test on a magnet of a 4d or 5d metal HSE06's gap was about 2 eV wider than the measured one, and in 44 magnetic insulators of 3d metals it missed by 0.7 eV on average.", "Coordinates of k are in the reciprocal axes of the conventional cell.", "The remaining notes are on the crystal's structure and ground state.", "The magnetic orders were compared without spin–orbit coupling, which is strong on Os, and can change which is lowest.", "r²SCAN can choose the wrong magnetic order, or give one to a crystal that really has none."], "caution": "Some of these results are doubtful; see the notes after them.", "structure": {"cell": {"a": 8.96, "c": 6.028}, "sites": [["La", "8h", 0.1055, 0.3182, 0], ["Os", "4e", 0, 0, 0.318], ["O", "4d", 0, 0.5, 0.25], ["O", "16i", 0.0942, 0.8137, 0.2413]], "relaxed_in": "r²SCAN", "starting_structure": "a calculated one from the Open Quantum Materials Database"}, "values": {"refractive_index_at_long_wavelengths": 2.31, "electronic_permittivity": 5.33, "refractive_index_at_589_nm": 2.53, "refractive_index_at_589_nm_by_polarisation": {"across c": 2.36, "along c": 2.85}, "birefringence_at_long_wavelengths": 0.226, "birefringence_at_589_nm": 0.492, "abbe_number": null, "onset_of_direct_absorption_at_1_per_μm_eV": 2.07, "onset_above_band_gap_eV": 0.14, "onset_of_direct_absorption_at_10_per_μm_eV": 2.4, "direct_absorption_at_589_nm_per_μm": 2.8, "efficiency_of_an_ideal_solar_cell_0.5_μm_thick_by_direct_absorption_percent": 14.0}, "ground_state": {"method": "r²SCAN", "program": "dft", "energy_above_hull_meV_per_atom": 0, "magnetic_order": "antiferromagnetic"}, "notes_on_the_results": {"notes": ["Every transition is moved up by 1.04 eV, which makes the least direct gap 2.07 eV, as in HSE06. The band gap in HSE06 is 1.94 eV, and without phonons nothing is absorbed between the two.", "The transition across r²SCAN's least direct gap, at the zone-boundary point k = (0.5, 0, 0.5), is weak: its Kane energy 2|p|²/m is 0.04 eV, as a mean over polarisations (0.06 across c and 0.00 along c). The first transition at that point whose mean Kane energy is 1 eV or more lies 1.68 eV higher.", "Some polarisation reaches 1 per μm at 2.07 eV, and at 2.26 eV all of them do, a spread of 0.19 eV. By axis, it is first reached at 2.07 eV across c and 2.26 eV along c. In between, the strongest absorption falls back to 1.2 per μm, at 2.25 eV.", "Up to 9 eV, the mean ε₂, smoothed by 0.1 eV, has peaks of 2.3 at 2.5 eV, 6.3 at 3.8 eV, 3.6 at 5.2 eV and 5.3 at 7.4 eV.", "Light of 589 nm lies above the direct gap, so the index there is the real part of a complex one, which we haven't tested and which can change fast with the wavelength. The mean index doesn't rise from 656 nm to 486, where it is 2.46 and 1.92, so it has no Abbe number.", "Sunlight (AM1.5G) offers 16.0 mA/cm² above the band gap of 1.94 eV, of which a film 500 nm thick on a mirror, with no reflection at its front, absorbs 9.3 by direct transitions. With only the radiative loss of a perfect absorber with that gap, a film's efficiency would be 14.0%. That is as uncertain as the absorption near the edge.", "The shift exceeds the gap that it corrects, so the strength of the absorption near the edge is uncertain. Where that absorption is strong, the index is uncertain too, even at long wavelengths. In a magnet one shift for all transitions is crude, and those within an ion's own shell, which colour many such crystals, are missing. If p, d or f levels of Os form a band edge, spin–orbit coupling mixes them, which can brighten a weak or forbidden transition, though not one that parity forbids, and can shrink the spread between polarisations. r²SCAN misplaces the f levels of La, so the transitions from or to them are unreliable.", "The remaining notes are on the crystal's structure and ground state.", "Without a U, the gap in r²SCAN of a compound with moments on an open d shell can be several times too narrow."]}, "run_times": {"this_property": ["HSE06 single point with band energies (16 atoms, 45 k-points, bands at 6 k-points, spin-polarised): 1.8 min on 16 vCPUs (Intel Xeon).", "r²SCAN single point with independent-particle optics (16 atoms, 192 k-points, 48-point k-mesh for the optics, 177 bands, k·p interpolation between the k-points, spin-polarised): 67 s on 16 vCPUs (Intel Xeon).", "r²SCAN single point with independent-particle optics (16 atoms, 192 k-points, 1 k-point for the optics, 80 empty bands, spin-polarised): 47 s on 16 vCPUs (Intel Xeon).", "Together these used 59 vCPU-minutes."]}}